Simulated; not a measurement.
{"about": "The threshold displacement energy is the least kinetic energy that one atom of a crystal has to be given for a defect to be left behind. It decides which ions and electrons damage the crystal in plasma etching, ion implantation and electron microscopy, and it depends strongly on the direction of the kick.", "case": "Si, bonded to 4 Si, in Si (diamond structure), kicked in one direction (random direction 9, along [1 0.31 −0.38], 56° from pointing at a bonded neighbour)", "series": ["Displacing Si, bonded to 4 Si, in Si (diamond structure), as the kick's direction (indexed in cubic axes) changes", "Displacing an atom A, bonded to 4 A, in crystals A of the diamond structure, with the kick's direction fixed (random direction 9, along [1 0.31 −0.38], 56° from pointing at a bonded neighbour), as the crystal changes"], "method": "Born–Oppenheimer molecular dynamics in r²SCAN, in VASP (plane waves to 300 eV, the PAW files Si, one mean-value k-point, no spin, and Gaussian smearing of 0.1 eV), in a cell of 144 atoms at the lattice constants of r²SCAN. One atom of the relaxed crystal is given the kick, and our own velocity Verlet integrator moves the atoms on VASP's forces. Friction on the half of the atoms that lie farthest from the kick stands in for the rest of the crystal. A trajectory ends once every atom is back on a site of its own element, though not necessarily its first one, or once the damage has stopped changing. In this crystal the damage was watched for twice as long as in others, and wasn't relaxed, so it's read from the last, warm frame. Its thresholds may therefore be too low. In a test with a classical potential, 2 of the 18 vacancies that this rule found healed when they were relaxed, and one became a bond defect. In this crystal's own trajectories, some damage healed only after 0.6 to 1.2 ps, but all 16 of the thresholds' pairs that were followed to about 3 ps lasted. The kick is raised in strides of 20%, or more while no atom gets far, and the first stride that leaves damage is halved. Where an atom first went over 1.8 bonds and came back, at under two thirds of the threshold, the kicks 9.5% on either side are tried too.", "limits": "The nuclei are classical and start at rest, with no thermal or zero-point motion, which would blur the threshold. The electrons stay in their lowest state without spin, so excited states and doping play no part. The cell as a whole is neutral, though a vacancy and an interstitial in it can take opposite charges. Damage counts as lasting if it's still there at the end, however small the barrier to its healing, so much of it may not survive at room temperature. A stronger kick doesn't always leave more damage, and a narrow window of damage can be missed between the kicks that were tried, or below them.", "tests_of_the_method": "The cell's size, the friction and the rules for ending a trajectory were tested without DFT, on 180 thresholds in eight classical models of Si, diamond, SiC, GaN, CdTe, quartz and MgO, against longer runs in cells of about 4,000 atoms with no friction, and with the damage relaxed in both. Of the thresholds for any damage, 60% were the same and 86% within 20%, but 8% differed by over a factor of 1.5, and those for a vacancy and an interstitial did about as well. In the same models a search in steps of 9.5% found a lower window of damage in a tenth of the cases, a median 30% lower. The PAW files' errors at short range are from two free atoms' energy in r²SCAN, in VASP at 400 eV, less that with all electrons, in PySCF. Of 24 relaxed vacancy–interstitial pairs that were drawn at random (in Al2O3, AlN, GaAs, Ge, MgO, Si3N4, SiC, SiGe, SiO2), and run for 0.5 ps at about 250 K, 24 lasted. ", "lab_check": "In tetrahedral semiconductors this method passed its check against measurements. It sets r²SCAN's least threshold for a vacancy and an interstitial, over 10 to 16 directions, against one study's least threshold for each atom, as measured by irradiation with electrons: Si in Si, 10.4 against 12.9 eV (−19%, Loferski and Rappaport, Phys. Rev. 111, 432 (1958)); Ge in Ge, 9.52 against 14.5 eV (−34%, Loferski and Rappaport, Phys. Rev. 111, 432 (1958)); C in diamond, 31.1 against 35 eV (−11%, Phys. Rev. B 14, 3690 (1976)); C in SiC (3C), 18 against 21 eV (−14%, Limoge, C. R. Physique 9, 370 (2008)); As in GaAs, 10.4 against 10 eV (+4%, Barry et al., IEEE Trans. Nucl. Sci. 37, 1726 (1990)); P in InP, 10.4 against 8 eV (+30%, Massarani and Bourgoin, Phys. Rev. B 34, 2470 (1986)); Ga in GaN, 23.7 against 19 eV (+25%, IEEE Trans. Nucl. Sci. (2002)). The median error is 19%, against a pass mark of 25%. Of the 13 pairs whose measured values differ by a factor of 1.5 or more, 11 are in the right order, against a mark of 80%, and the error in their log ratios is 32% of those ratios' size, against a mark of 50%. Our rule for an empty site was changed after InP's first results had been seen. That is 7 of the 14 atoms that were planned, and the rest were left out for their cost and their little use in chips. Indium in InP wasn't among them, as its two measurements disagree (3 to 4 eV, and 6.7), but our 10.4 eV is at least 55% over both, and with 6.7 the pairs' order would just miss its mark. Our damage may be among any element and has to last only a picosecond or less, whereas a measurement is put down to one element, and sees only defects that last far longer.", "crystal_in_r²SCAN": {"name": "Si (diamond structure)", "axes_in_which_directions_are_indexed_Å": {"a": [5.44, 0.0, 0.0], "b": [0.0, 5.44, 0.0], "c": [0.0, 0.0, 5.44]}, "volume_per_atom_Å³": 20.12, "masses_Da": {"Si": 28.08}, "shortest_distance_between_the_supercell's_images_Å": 15.9, "the_struck_atom's_bonds_Å": {"Si": [2.36, 2.36, 2.36, 2.36]}, "the_struck_atom's_Bader_charge": 0.0, "mean_Bader_charges": {"Si": 0.0}}, "direction": {"name": "random direction 9, along [1 0.31 −0.38], 56° from pointing at a bonded neighbour", "unit_vector": [0.898, 0.278, -0.34], "atoms_near_its_line": [{"element": "Si", "ahead_Å": 1.14, "aside_Å": 2.06}, {"element": "Si", "ahead_Å": 1.31, "aside_Å": 1.96}, {"element": "Si", "ahead_Å": 3.2, "aside_Å": 2.13}, {"element": "Si", "ahead_Å": 3.37, "aside_Å": 1.86}, {"element": "Si", "ahead_Å": 4.51, "aside_Å": 0.2}]}, "threshold_displacement_energy_in_r²SCAN": {"for_any_lasting_damage": {"eV": 16.4, "between_eV": [15.7, 17.2]}, "for_a_vacancy_and_an_interstitial": {"eV": 16.4, "between_eV": [15.7, 17.2]}, "about": "Each is the middle of the two kicks that it lies between. The second needs an empty site: one that is left over when as many sites as possible are each given an atom of their own, within 0.8 of their shortest bond, or 0.65 for an atom of another element that has a nearer site. Since this crystal's frames are warm, the atom that started on a site also fills it from within a whole bond, if it's on no other site. The second is usually sought up to three times the first, or 153 eV. The first also counts switched bonds and swapped atoms. Either counts damage among any of the crystal's elements, and not only the struck one."}, "kicks_tried_in_r²SCAN": [{"kick_eV": 6.91, "outcome": "no damage: the crystal healed", "farthest_move_of_the_struck_atom_Å": 1.99, "most_kinetic_energy_of_another_atom_eV": 2.6, "fs": 229, "steps": 66, "drift_in_energy_as_percent_of_the_kick": 0.0}, {"kick_eV": 8.29, "outcome": "no damage: the crystal healed", "farthest_move_of_the_struck_atom_Å": 2.33, "most_kinetic_energy_of_another_atom_eV": 2.5, "fs": 242, "steps": 72, "drift_in_energy_as_percent_of_the_kick": 0.0}, {"kick_eV": 9.95, "outcome": "no damage: the crystal healed", "farthest_move_of_the_struck_atom_Å": 2.62, "most_kinetic_energy_of_another_atom_eV": 2.1, "fs": 200, "steps": 65, "drift_in_energy_as_percent_of_the_kick": -0.1}, {"kick_eV": 11.9, "outcome": "no damage: the crystal healed", "farthest_move_of_the_struck_atom_Å": 2.83, "most_kinetic_energy_of_another_atom_eV": 2.2, "fs": 285, "steps": 87, "drift_in_energy_as_percent_of_the_kick": -0.5}, {"kick_eV": 14.3, "outcome": "no damage: the crystal healed", "farthest_move_of_the_struck_atom_Å": 3.05, "most_kinetic_energy_of_another_atom_eV": 2.1, "fs": 231, "steps": 82, "drift_in_energy_as_percent_of_the_kick": -0.5}, {"kick_eV": 15.7, "outcome": "no damage: the crystal healed", "farthest_move_of_the_struck_atom_Å": 3.19, "most_kinetic_energy_of_another_atom_eV": 3.0, "fs": 370, "steps": 111, "drift_in_energy_as_percent_of_the_kick": -0.6}, {"kick_eV": 17.2, "outcome": "damage (empty sites: 1 Si; atoms midway into an empty site, as part of a split vacancy: 1 Si; atoms between sites or sharing one: 1 Si)", "farthest_move_of_the_struck_atom_Å": 4.7, "most_kinetic_energy_of_another_atom_eV": 4.1, "fs": 738, "steps": 176, "drift_in_energy_as_percent_of_the_kick": -0.3}], "course_of_the_weakest_damaging_kick_in_r²SCAN": {"kick_eV": 17.2, "columns": ["fs", "the struck atom's distance from its site, Å", "its kinetic energy, eV", "the cell's potential energy, eV"], "rows": [[4.17, 0.45, 16.07, 1.13], [5.24, 0.56, 15.53, 1.66], [7.44, 0.78, 14.37, 2.76], [10.91, 1.12, 12.81, 4.1], [17.07, 1.67, 11.28, 5.13], [25.06, 2.34, 8.72, 7.56], [38.88, 3.03, 1.0, 11.09], [55.01, 3.14, 0.63, 11.45], [84.07, 3.3, 0.06, 14.65]], "highest_potential_energy": {"eV": 15.22, "as_percent_of_the_kick": 89, "fs": 102.8, "the_struck_atom's_distance_from_its_site_Å": 3.32}, "most_kinetic_energy_of_another_atom": {"element": "Si", "eV": 4.06, "fs": 43.4}, "closest_approaches_Å": {"Si–Si": 1.8}, "error_of_the_PAW_files_for_two_free_atoms_that_close_as_percent_of_the_kick": {"Si–Si": -0.2}}, "what_it_leaves_in_r²SCAN": {"kick_eV": 17.2, "the_struck_atom_ends": "on another site of its own element, 4.3 Å from its start", "empty_sites": [{"element": "Si", "from_the_struck_atom's_site_Å": 0.0}], "atoms_out_of_place": 2, "those_atoms": [{"atom": "another Si (number 129)", "moved_Å": 2.69, "nearest_site": "Si", "from_that_site_Å": 2.29, "from_the_nearest_empty_site_or_its_periodic_image_Å": 7.05, "neighbours_Å": [["Si", 2.39], ["Si", 2.45], ["Si", 2.48], ["Si", 2.51], ["Si", 2.69], ["Si", 2.76]]}, {"atom": "another Si (number 51)", "moved_Å": 1.22, "nearest_site": "Si", "from_that_site_Å": 1.14, "from_the_nearest_empty_site_or_its_periodic_image_Å": 1.14, "neighbours_Å": [["Si", 2.57], ["Si", 2.59], ["Si", 2.61], ["Si", 2.62], ["Si", 2.64], ["Si", 2.66]], "note": "It's the middle of a split vacancy."}], "atoms_that_took_a_like_atom's_site": 1}, "energies_by_method": {"about": "Single points in VASP, without spin, on the r²SCAN structures from the kick of 17.2 eV, each less the perfect cell's energy in the same method. They show how far the methods agree on the energies behind the threshold, and aren't thresholds themselves.", "potential_energy_of_its_highest_frame": {"r²SCAN": {"eV": 15.22}, "PBEsol": {"eV": 12.9, "percent_over_r²SCAN": -15.3}, "RPBE": {"eV": 13.76, "percent_over_r²SCAN": -9.6}, "HSE06": {"eV": 15.61, "percent_over_r²SCAN": 2.5}, "with_other_settings": {"r²SCAN on four k-points": {"eV": 15.07, "percent_over_r²SCAN": -1.0}, "r²SCAN at 500 eV, with the PAW files Si_GW": {"eV": 15.12, "percent_over_r²SCAN": -0.7}}, "the_methods_agree_on_its_sign": true}}, "projectiles_from_r²SCAN's_threshold_for_any_damage": {"about": "The least energy with which each could hand a free atom of this element 16.4 eV, in one head-on collision. These aren't a real ion's thresholds: it loses energy on its way in and pushes on several atoms at once, but in a compound can hand on more by way of another element's atom.", "ions_eV": {"H": 123.0, "He": 37.6, "B": 20.4, "F": 17.0, "Ar": 16.9, "As": 20.7, "Xe": 28.2}, "electron_keV": 179.0}, "further_tests": ["When the r²SCAN trajectory of the kick of 17.2 eV was followed further, the crystal still had a vacancy after 3.0 ps."], "structures": {"about": "Lengths are in Å, positions are Cartesian, and atoms are counted from 0.", "primitive_cell": {"symbols": ["Si", "Si"], "cell": [[0.0, 2.72, 2.72], [2.72, 0.0, 2.72], [2.72, 2.72, 0.0]], "positions": [[4.0801, 4.0801, 4.0801], [0.0, 0.0, 0.0]]}, "struck_atom_of_the_primitive_cell": 0, "supercell_in_primitive_vectors": [[-5, 2, 2], [-2, 5, -1], [-1, -2, -2]], "struck_atom_of_the_supercell": {"number": 0, "starts_at": [12.24, -17.68, -4.08]}, "supercell_after_the_kick_of_17.2_eV": {"symbols": ["Si", "Si", "Si", "Si", "Si", "Si", "Si", "Si", "Si", "Si", "Si", "Si", "Si", "Si", "Si", "Si", "Si", "Si", "Si", "Si", "Si", "Si", "Si", "Si", "Si", "Si", "Si", "Si", "Si", "Si", "Si", "Si", "Si", "Si", "Si", "Si", "Si", "Si", "Si", "Si", "Si", "Si", "Si", "Si", "Si", "Si", "Si", "Si", "Si", "Si", "Si", "Si", "Si", "Si", "Si", "Si", "Si", "Si", "Si", "Si", "Si", "Si", "Si", "Si", "Si", "Si", "Si", "Si", "Si", "Si", "Si", "Si", "Si", "Si", "Si", "Si", "Si", "Si", "Si", "Si", "Si", "Si", "Si", "Si", "Si", "Si", "Si", "Si", "Si", "Si", "Si", "Si", "Si", "Si", "Si", "Si", "Si", "Si", "Si", "Si", "Si", "Si", "Si", "Si", "Si", "Si", "Si", "Si", "Si", "Si", "Si", "Si", "Si", "Si", "Si", "Si", "Si", "Si", "Si", "Si", "Si", "Si", "Si", "Si", "Si", "Si", "Si", "Si", "Si", "Si", "Si", "Si", "Si", "Si", "Si", "Si", "Si", "Si", "Si", "Si", "Si", "Si", "Si", "Si"], "cell": [[10.8802, -8.1601, -8.1601], [10.8802, -8.1601, 8.1601], [-10.8802, -8.1601, -8.1601]], "positions": [[16.17, -16.33, -5.31], [8.19, -21.71, -8.11], [17.7, -14.92, -1.33], [13.29, -19.08, -5.2], [6.72, -12.21, -9.52], [2.7, -16.35, -13.59], [9.45, -12.27, -6.81], [5.43, -16.38, -10.9], [9.51, -14.93, -4.1], [5.43, -19.08, -8.17], [12.27, -12.28, -4.1], [8.08, -16.33, -8.18], [12.23, -14.97, -1.34], [8.17, -19.06, -5.54], [14.98, -12.26, -1.34], [10.79, -16.54, -5.22], [17.64, -9.57, -1.37], [13.59, -13.69, -5.47], [17.64, -12.26, 1.39], [13.3, -16.59, -2.71], [20.38, -9.47, 1.32], [16.26, -13.67, -2.74], [4.02, -9.38, -9.54], [0.0, -13.61, -13.67], [6.71, -9.47, -6.82], [2.77, -13.59, -10.96], [9.46, -6.82, -6.78], [5.23, -10.91, -10.83], [6.8, -12.26, -4.02], [2.72, -16.33, -8.15], [9.51, -9.53, -4.07], [5.41, -13.59, -8.17], [12.23, -6.81, -4.09], [8.08, -10.86, -8.16], [9.51, -12.24, -1.39], [5.49, -16.34, -5.41], [12.28, -9.56, -1.4], [8.12, -13.62, -5.42], [14.95, -6.82, -1.39], [10.85, -10.94, -5.43], [12.25, -12.24, 1.39], [8.19, -16.25, -2.69], [14.97, -9.52, 1.37], [10.94, -13.6, -2.7], [17.65, -6.8, 1.37], [13.65, -10.98, -2.74], [17.78, -9.54, 4.07], [13.66, -13.62, 0.02], [1.38, -9.55, -6.77], [-2.54, -13.45, -10.96], [4.11, -6.81, -6.76], [0.63, -10.18, -11.66], [4.16, -9.46, -4.04], [0.11, -13.45, -8.31], [6.91, -6.71, -4.05], [2.73, -10.83, -8.18], [9.74, -3.82, -4.17], [5.41, -8.1, -8.19], [6.72, -9.42, -1.35], [2.73, -13.59, -5.42], [9.57, -6.72, -1.38], [5.48, -10.89, -5.4], [12.27, -3.79, -1.67], [8.12, -8.19, -5.43], [6.86, -12.24, 1.35], [2.73, -16.32, -2.73], [9.59, -9.56, 1.25], [5.43, -13.58, -2.68], [12.27, -6.72, 1.3], [8.12, -10.85, -2.67], [14.96, -4.05, 1.37], [10.87, -8.16, -2.71], [12.25, -9.54, 4.1], [8.19, -13.64, -0.05], [14.99, -6.79, 4.08], [10.94, -10.96, -0.07], [17.65, -6.81, 6.8], [13.6, -10.87, 2.74], [-1.42, -6.8, -6.79], [-5.41, -10.87, -10.9], [1.35, -6.84, -4.08], [-2.56, -10.8, -8.33], [4.07, -4.07, -4.06], [0.0, -8.13, -8.13], [1.41, -9.48, -1.35], [-2.68, -13.54, -5.47], [3.98, -6.75, -1.31], [0.0, -10.88, -5.42], [6.9, -4.05, -1.43], [2.74, -8.2, -5.41], [9.78, -1.27, -1.65], [5.43, -5.45, -5.39], [3.94, -9.61, 1.5], [0.05, -13.57, -2.7], [6.74, -6.71, 1.34], [2.8, -10.82, -2.67], [9.58, -4.04, 1.29], [5.47, -8.0, -2.7], [6.8, -9.61, 4.2], [2.78, -13.65, -0.01], [9.56, -6.74, 4.06], [5.41, -10.81, 0.1], [12.29, -4.03, 4.13], [8.15, -8.08, -0.05], [12.25, -6.82, 6.78], [8.14, -10.93, 2.76], [14.98, -4.06, 6.84], [10.99, -8.15, 2.66], [-1.39, -4.11, -4.08], [-5.44, -8.2, -8.17], [-1.44, -6.77, -1.35], [-5.42, -10.94, -5.51], [1.24, -4.06, -1.37], [-2.75, -8.18, -5.42], [4.08, -1.37, -1.39], [-0.01, -5.47, -5.45], [1.28, -6.93, 1.49], [-2.75, -10.9, -2.73], [4.01, -4.1, 1.33], [-0.03, -8.15, -2.7], [6.85, -1.41, 1.3], [2.63, -5.41, -2.71], [3.97, -6.9, 4.16], [0.05, -10.88, -0.02], [6.76, -4.1, 4.03], [2.74, -8.17, 0.09], [9.51, -1.36, 4.09], [5.35, -5.24, -0.18], [9.54, -4.07, 6.79], [8.13, -8.17, 2.63], [12.27, -4.13, 9.47], [8.13, -8.15, 5.5], [-1.41, -1.31, -1.34], [-5.42, -5.41, -5.47], [1.32, -1.38, 1.41], [-2.81, -5.41, -2.71], [4.11, 1.32, 1.38], [-0.13, -2.65, -2.78], [4.09, -1.43, 4.01], [-0.1, -5.43, -0.01], [6.73, 1.36, 4.04], [2.66, -2.72, -0.01], [4.06, 4.08, 3.98], [-0.01, 0.03, 0.02]]}}, "run_times": ["r²SCAN relaxation of the crystal's own cell in VASP (2 atoms): 25 s on 16 vCPUs (AMD EPYC).", "r²SCAN relaxation in VASP (144 atoms): 186 s on 32 vCPUs (AMD EPYC).", "a leg of a r²SCAN trajectory in VASP, 8 runs (144 atoms): 1,155 to 3,644 s each on 32 vCPUs (AMD EPYC, Intel Xeon).", "single points in VASP (r²SCAN, PBEsol, RPBE), 2 runs (144 atoms): 88 to 143 s each on 32 vCPUs (AMD EPYC, Intel Xeon).", "single point in VASP (r²SCAN), 4 runs (144 atoms): 182 to 290 s each on 32 vCPUs (AMD EPYC, Intel Xeon).", "single points in VASP (r²SCAN, HSE06), 2 runs (144 atoms): 1,165 to 1,508 s each on 32 vCPUs (AMD EPYC, Intel Xeon).", "r²SCAN single point in VASP, with Bader's charges by critic2 (144 atoms): 74 s on 32 vCPUs (AMD EPYC)."]}